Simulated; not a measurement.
{"formula": "ScZrPdZn", "space_group": "P4mm", "property": "plasma frequency and Fermi velocity", "method": {"name": "r²SCAN", "program": "The DFT code and BoltzTraP2 26.3.1", "known_error": "In our tests on 28 metals, its plasma frequencies missed the measured ones by 13% in the median and were mostly too high, most of all in the magnets Fe and FeSn, at 1.7 and 2.6 times the measured."}, "notes": ["BoltzTraP2 interpolated the bands from 654 irreducible k-points. The sums over the Fermi surface are at 300 K, without spin–orbit coupling. The plasma frequency is Drude's, unscreened. All electrons are taken to have one mean free path λ, which isn't calculated. Correlations that make electrons heavier are left out."], "structure": {"cell": {"a": 3.32, "c": 6.629}, "sites": [["Sc", "1a", 0, 0, 0], ["Zr", "1a", 0, 0, 0.4978], ["Pd", "1b", 0.5, 0.5, 0.2433], ["Zn", "1b", 0.5, 0.5, 0.7498]], "relaxed_in": "r²SCAN", "starting_structure": "a calculated one from the Alexandria database"}, "values": {"plasma_frequency_eV": 3.24, "rms_fermi_velocity_1e5_m_per_s": 3.52, "resistivity_times_mean_free_path_1e-16_ohm_m2": 17.7, "lowest_plasma_frequency_eV": 2.77, "highest_plasma_frequency_eV": 3.46, "resistivity_times_mean_free_path_along_best_axis_1e-16_ohm_m2": 16.2, "resistivity_times_mean_free_path_along_worst_axis_1e-16_ohm_m2": 21.8}, "ground_state": {"method": "r²SCAN", "program": "dft", "energy_above_hull_meV_per_atom": 60, "magnetic_order": "none"}, "notes_on_the_results": {"notes": ["The plasma frequency is 3.46 eV in the ab plane and 2.77 along c, with a root mean square of 3.24. On their own k-mesh, these sums have 0.59 states per eV and atom at the Fermi level.", "The resistivity times λ is 16.2 × 10⁻¹⁶ Ω m² in the ab plane and 21.8 along c, with a harmonic mean of 17.7."]}, "run_times": {"this_property": ["r²SCAN single point with band energies, 5 runs (4 atoms, 576 k-points): from 13 s (bands at 105 k-points) to 34 s (bands at 654 k-points) on 4 vCPUs (Intel Xeon), summing to 1.8 min.", "BoltzTraP2, band interpolation and Boltzmann transport, 3 runs (4 atoms, 4 bands): from 3 s (105 irreducible k-points) to 5 s (654 irreducible k-points) on 4 vCPUs (AMD EPYC), summing to 11 s.", "Together these used 7.9 vCPU-minutes."]}}